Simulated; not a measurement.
{"formula": "MgRhCuSn", "space_group": "F-43m", "property": "relaxed structure and formation energy", "method": {"name": "r²SCAN", "program": "dft", "known_error": "On alloys and other crystals with few anions or none in our tests, it missed measured formation enthalpies by 0.05 eV per atom and volumes by 1.5% on average. Its competing phases and elements may have used any of our builds. Put on one zero, their energies agreed within 0.13 meV per atom in nine of ten, but about one magnetic run in fifty ended in another state."}, "notes": ["A learned potential took the relaxation's first steps, and DFT finished it. No distortion of lower symmetry was looked for, except any that an order of spins or orbitals brings, so the crystal may be unstable against one.", "The values with spin–orbit coupling rest on a further run, with no atom moved. All the others leave it out.", "The hull is built from a list of measured and predicted phases of these elements, in the same method. Most of those were relaxed by a learned potential and then loosely by DFT, which in a few left the potential's cell as it was.", "In our tests the cohesive energies of 22 transition metals missed by 0.4 eV per atom on average, and a compound carries its elements' errors in proportion.", "The states at the Fermi level are averaged over about 0.1 eV.", "The formation energy is relative to hcp Mg, fcc Rh, fcc Cu and grey Sn.", "Our list of phases has no other structure of this formula, so none was compared.", "r²SCAN puts grey tin, the reference for Sn, about 0.1 eV per atom too far below white tin, the metal (against the real difference in Mehl et al., arXiv:2010.07168). So a metal's formation energy can be about 0.1 eV too high for each Sn atom, as our fit to measured intermetallics also finds, with a wide scatter. That changes its energy above the hull only where elemental Sn is a competing phase."], "values": {"formation_energy_eV_per_atom": -0.322, "energy_above_hull_meV_per_atom": 89, "cohesive_energy_eV_per_atom": 3.9, "band_gap_eV": 0.0, "states_at_fermi_level_per_eV_per_atom": 0.39, "unenhanced_sommerfeld_coefficient_mJ_per_K2_per_mol_of_atoms": 0.91, "density_g_per_cm3": 8.19, "volume_Å3_per_atom": 15.68, "magnetic_order": "none", "formation_energy_with_spin_orbit_eV_per_atom": -0.318, "band_gap_with_spin_orbit_eV": 0.0, "states_at_fermi_level_with_spin_orbit_per_eV_per_atom": 0.39, "dimensions_of_bonding": 3, "is_polar": false, "nearest_neighbours_Å": {"Mg–Cu": 2.73, "Mg–Rh": 2.73, "Rh–Sn": 2.73}, "neighbours": {"Mg": "4 Rh at 2.73 Å, 4 Cu at 2.73 Å and 6 Sn at 3.15 Å", "Rh": "4 Mg at 2.73 Å, 4 Sn at 2.73 Å and 6 Cu at 3.15 Å", "Cu": "4 Mg at 2.73 Å, 4 Sn at 2.73 Å and 6 Rh at 3.15 Å", "Sn": "4 Rh at 2.73 Å, 4 Cu at 2.73 Å and 6 Mg at 3.15 Å"}, "lowest_mixture_of_other_formulas": [{"formula": "MgRh2Sn", "space_group": "Fm-3m", "share_of_atoms": 0.5, "formation_energy_eV_per_atom": -0.668, "structure_is_from": "the Materials Project"}, {"formula": "MgCuSn", "space_group": "F-43m", "share_of_atoms": 0.25, "formation_energy_eV_per_atom": -0.189, "structure_is_from": "the Materials Project"}, {"formula": "MgCu4Sn", "space_group": "F-43m", "share_of_atoms": 0.25, "formation_energy_eV_per_atom": -0.118, "structure_is_from": "the Materials Project"}], "energy_above_that_mixture_meV_per_atom": 89}, "structure": {"cell": {"a": 6.308}, "sites": [["Mg", "4a", 0, 0, 0], ["Rh", "4c", 0.25, 0.25, 0.25], ["Cu", "4d", 0.75, 0.75, 0.75], ["Sn", "4b", 0.5, 0.5, 0.5]], "relaxed_in": "r²SCAN", "before_relaxation": {"source": "a calculated one from the Open Quantum Materials Database", "space_group": "F-43m", "cell": {"a": 6.38}, "sites": [["Mg", "4a", 0, 0, 0], ["Rh", "4c", 0.25, 0.25, 0.25], ["Cu", "4d", 0.75, 0.75, 0.75], ["Sn", "4b", 0.5, 0.5, 0.5]]}}, "notes_on_the_results": {"notes": ["No lower state came from starting with parallel or opposed spins."]}, "run_times": {"relaxation_and_ground_state": ["The learned potential PET-MAD, first guess at the structure, which DFT may not use (4 atoms): 16 s on 4 vCPUs (Intel Xeon).", "r²SCAN single point, 7 runs: from 5 s (4 atoms, 8×8×8 k-mesh, light settings) to 24 s (8 atoms, 256 k-points, spin-polarised, light settings) on 4 vCPUs (Intel Xeon), summing to 84 s.", "r²SCAN relaxation, 2 runs (4 atoms): 10 s (9×9×9 k-mesh, 5 steps) and 36 s (15×15×15 k-mesh, 4 steps) on 4 vCPUs (Intel Xeon).", "r²SCAN single point with band energies (4 atoms, 9×9×9 k-mesh, bands at 132 k-points): 14 s on 4 vCPUs (Intel Xeon).", "r²SCAN single point with density of states (4 atoms, 13×13×13 k-mesh): 16 s on 4 vCPUs (Intel Xeon).", "r²SCAN+SOC single point with density of states (4 atoms, 13×13×13 k-mesh): 17 s on 16 vCPUs (Intel Xeon).", "Together these used 16 vCPU-minutes."]}}